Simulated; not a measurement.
{"series": "Lone atoms going under Co(0001)", "what_changes": "the guest", "about": "These values are gathered from the members' own records, and the series may have further members that aren't given here. A pair of members is compared in the methods that have both. The methods disagree on it if two put it in opposite orders, each by more than any stated margin, and it's otherwise too close to tell if one is within that margin. Signs are counted likewise. A percentage is null where the mean size is within the margin. Agreement between methods doesn't show that they're right.", "quantities": [{"quantity": "the shallow state's energy over that on the face, in eV", "methods_and_checks": ["Plane-wave PAW DFT in VASP 6.6.1, with its usual datasets at 450 eV. rev-vdW-DF2 made the structures, from the proposals of the learned potential PET-MAD. RPBE, BEEF-vdW and r²SCAN+rVV10 are single points on those, with all lengths scaled to each one's own lattice. The face is an ideal one, in a small cell with no other defect, and energies are electronic unless they say otherwise. The shallow zone is the first 2 to 3 Å under the face, and the deep one the next as many. The values are for one atom going under, while any others stay on the face. Our check against measurements, mostly quoted ones, had only lone atoms in pure metals, with no halogen and only two on a lattice site. It added the interstitials' zero-point energies. For the deepest H's energy against the enthalpy of solution in the bulk, in 14 cases (H), rev-vdW-DF2 was off by a mean 0.11 eV (24% of their mean size), and by 21% in the changes between them, which met our mark. The first figure is 42% in RPBE, 52% in BEEF-vdW and 23% in r²SCAN+rVV10. For the face's state against the deepest, beside the enthalpy of segregation, in 15 cases (C, S, Si and H), rev-vdW-DF2 was off by a mean 0.29 eV (23% of their mean size), and by 56% in the changes between them, which missed our mark. The first figure is 25% in RPBE, 25% in BEEF-vdW and 30% in r²SCAN+rVV10. Those on a lattice site were off by 0.70 eV (50%) and 0.75 eV (79%), against measurements that we had marked beforehand as weak. For the barriers against measured ones, most of which are of diffusion in the bulk and were set beside the inner hop's, in 15 cases (C, H, N and O), rev-vdW-DF2 was off by a mean 0.24 eV (18% of their mean size), and by 34% in the changes between them, which missed our mark. The first figure is 17% in RPBE, 19% in BEEF-vdW and 19% in r²SCAN+rVV10."], "members": [{"member": "H", "rev-vdW-DF2": 0.82, "RPBE": 0.79, "BEEF-vdW": 0.81, "r²SCAN+rVV10": 0.9}, {"member": "B", "note": "The top before the deep state may be too high, as another route couldn't be settled in DFT. Its proposed saddle didn't converge.", "rev-vdW-DF2": -0.11, "RPBE": -0.17, "BEEF-vdW": -0.18, "r²SCAN+rVV10": -0.19}, {"member": "C", "note": "The top before the deep state isn't on PET-MAD's lowest route, which gave none in DFT, so it may be too high. The search hadn't ended after 32 DFT calculations.", "rev-vdW-DF2": 0.04, "RPBE": 0.1, "BEEF-vdW": 0.12, "r²SCAN+rVV10": 0.06}, {"member": "N", "rev-vdW-DF2": 1.0, "RPBE": 1.13, "BEEF-vdW": 1.12, "r²SCAN+rVV10": 0.96}, {"member": "O", "rev-vdW-DF2": 2.54, "RPBE": 2.62, "BEEF-vdW": 2.56, "r²SCAN+rVV10": 2.58}], "agreement": {"margin": 0.05, "all methods": {"on_each_member's_sign": {"agree": 4, "disagree": 0, "too_close_to_tell": 1}, "on_each_pair's_order": {"agree": 10, "disagree": 0}}, "RPBE against rev-vdW-DF2": {"on_each_member's_sign": {"agree": 4, "disagree": 0, "too_close_to_tell": 1}, "on_each_pair's_order": {"agree": 10, "disagree": 0}, "mean_difference": 0.036, "mean_absolute_difference_as_percent_of_the_mean_size": 8.0, "mean_absolute_difference_in_changes_between_members_as_percent_of_their_mean_size": 7.8}, "BEEF-vdW against rev-vdW-DF2": {"on_each_member's_sign": {"agree": 4, "disagree": 0, "too_close_to_tell": 1}, "on_each_pair's_order": {"agree": 10, "disagree": 0}, "mean_difference": 0.028, "mean_absolute_difference_as_percent_of_the_mean_size": 6.7, "mean_absolute_difference_in_changes_between_members_as_percent_of_their_mean_size": 7.5}, "r²SCAN+rVV10 against rev-vdW-DF2": {"on_each_member's_sign": {"agree": 4, "disagree": 0, "too_close_to_tell": 1}, "on_each_pair's_order": {"agree": 10, "disagree": 0}, "mean_difference": 0.004, "mean_absolute_difference_as_percent_of_the_mean_size": 5.8, "mean_absolute_difference_in_changes_between_members_as_percent_of_their_mean_size": 6.4}}}, {"quantity": "the deep state's energy over that on the face, in eV", "methods_and_checks": ["Plane-wave PAW DFT in VASP 6.6.1, with its usual datasets at 450 eV. rev-vdW-DF2 made the structures, from the proposals of the learned potential PET-MAD. RPBE, BEEF-vdW and r²SCAN+rVV10 are single points on those, with all lengths scaled to each one's own lattice. The face is an ideal one, in a small cell with no other defect, and energies are electronic unless they say otherwise. The shallow zone is the first 2 to 3 Å under the face, and the deep one the next as many. The values are for one atom going under, while any others stay on the face. Our check against measurements, mostly quoted ones, had only lone atoms in pure metals, with no halogen and only two on a lattice site. It added the interstitials' zero-point energies. For the deepest H's energy against the enthalpy of solution in the bulk, in 14 cases (H), rev-vdW-DF2 was off by a mean 0.11 eV (24% of their mean size), and by 21% in the changes between them, which met our mark. The first figure is 42% in RPBE, 52% in BEEF-vdW and 23% in r²SCAN+rVV10. For the face's state against the deepest, beside the enthalpy of segregation, in 15 cases (C, S, Si and H), rev-vdW-DF2 was off by a mean 0.29 eV (23% of their mean size), and by 56% in the changes between them, which missed our mark. The first figure is 25% in RPBE, 25% in BEEF-vdW and 30% in r²SCAN+rVV10. Those on a lattice site were off by 0.70 eV (50%) and 0.75 eV (79%), against measurements that we had marked beforehand as weak. For the barriers against measured ones, most of which are of diffusion in the bulk and were set beside the inner hop's, in 15 cases (C, H, N and O), rev-vdW-DF2 was off by a mean 0.24 eV (18% of their mean size), and by 34% in the changes between them, which missed our mark. The first figure is 17% in RPBE, 19% in BEEF-vdW and 19% in r²SCAN+rVV10."], "members": [{"member": "H", "rev-vdW-DF2": 0.67, "RPBE": 0.65, "BEEF-vdW": 0.67, "r²SCAN+rVV10": 0.69}, {"member": "B", "note": "The top before the deep state may be too high, as another route couldn't be settled in DFT. Its proposed saddle didn't converge.", "rev-vdW-DF2": 0.08, "RPBE": -0.06, "BEEF-vdW": -0.02, "r²SCAN+rVV10": -0.02}, {"member": "C", "note": "The top before the deep state isn't on PET-MAD's lowest route, which gave none in DFT, so it may be too high. The search hadn't ended after 32 DFT calculations.", "rev-vdW-DF2": 0.02, "RPBE": 0.05, "BEEF-vdW": 0.08, "r²SCAN+rVV10": -0.08}, {"member": "N", "rev-vdW-DF2": 0.99, "RPBE": 1.1, "BEEF-vdW": 1.09, "r²SCAN+rVV10": 0.82}, {"member": "O", "rev-vdW-DF2": 2.59, "RPBE": 2.65, "BEEF-vdW": 2.61, "r²SCAN+rVV10": 2.46}, {"member": "F", "rev-vdW-DF2": 4.65, "RPBE": 4.52, "BEEF-vdW": 4.54, "r²SCAN+rVV10": 4.37}, {"member": "S", "note": "The deep state isn't the lowest that was found. A structure with one of the film's atoms moved by over 1.5 Å lies 0.85 eV lower, in rev-vdW-DF2 on the structures' mesh, and such structures weren't sought for themselves.", "rev-vdW-DF2": 4.48, "RPBE": 4.3, "BEEF-vdW": 4.41, "r²SCAN+rVV10": 4.66}], "agreement": {"margin": 0.05, "all methods": {"on_each_member's_sign": {"agree": 5, "disagree": 2}, "on_each_pair's_order": {"agree": 19, "disagree": 2}}, "RPBE against rev-vdW-DF2": {"on_each_member's_sign": {"agree": 5, "disagree": 1, "too_close_to_tell": 1}, "on_each_pair's_order": {"agree": 20, "disagree": 1}, "mean_difference": -0.0386, "mean_absolute_difference_as_percent_of_the_mean_size": 5.0, "mean_absolute_difference_in_changes_between_members_as_percent_of_their_mean_size": 5.8}, "BEEF-vdW against rev-vdW-DF2": {"on_each_member's_sign": {"agree": 5, "disagree": 0, "too_close_to_tell": 2}, "on_each_pair's_order": {"agree": 20, "disagree": 1}, "mean_difference": -0.0143, "mean_absolute_difference_as_percent_of_the_mean_size": 3.4, "mean_absolute_difference_in_changes_between_members_as_percent_of_their_mean_size": 4.2}, "r²SCAN+rVV10 against rev-vdW-DF2": {"on_each_member's_sign": {"agree": 5, "disagree": 0, "too_close_to_tell": 2}, "on_each_pair's_order": {"agree": 20, "disagree": 1}, "mean_difference": -0.0829, "mean_absolute_difference_as_percent_of_the_mean_size": 7.3, "mean_absolute_difference_in_changes_between_members_as_percent_of_their_mean_size": 7.3}}}, {"quantity": "the barrier from the face to the shallow state, in eV", "methods_and_checks": ["Plane-wave PAW DFT in VASP 6.6.1, with its usual datasets at 450 eV. rev-vdW-DF2 made the structures, from the proposals of the learned potential PET-MAD. RPBE, BEEF-vdW and r²SCAN+rVV10 are single points on those, with all lengths scaled to each one's own lattice. The face is an ideal one, in a small cell with no other defect, and energies are electronic unless they say otherwise. The shallow zone is the first 2 to 3 Å under the face, and the deep one the next as many. The values are for one atom going under, while any others stay on the face. Our check against measurements, mostly quoted ones, had only lone atoms in pure metals, with no halogen and only two on a lattice site. It added the interstitials' zero-point energies. For the deepest H's energy against the enthalpy of solution in the bulk, in 14 cases (H), rev-vdW-DF2 was off by a mean 0.11 eV (24% of their mean size), and by 21% in the changes between them, which met our mark. The first figure is 42% in RPBE, 52% in BEEF-vdW and 23% in r²SCAN+rVV10. For the face's state against the deepest, beside the enthalpy of segregation, in 15 cases (C, S, Si and H), rev-vdW-DF2 was off by a mean 0.29 eV (23% of their mean size), and by 56% in the changes between them, which missed our mark. The first figure is 25% in RPBE, 25% in BEEF-vdW and 30% in r²SCAN+rVV10. Those on a lattice site were off by 0.70 eV (50%) and 0.75 eV (79%), against measurements that we had marked beforehand as weak. For the barriers against measured ones, most of which are of diffusion in the bulk and were set beside the inner hop's, in 15 cases (C, H, N and O), rev-vdW-DF2 was off by a mean 0.24 eV (18% of their mean size), and by 34% in the changes between them, which missed our mark. The first figure is 17% in RPBE, 19% in BEEF-vdW and 19% in r²SCAN+rVV10."], "members": [{"member": "H", "rev-vdW-DF2": 0.98, "RPBE": 0.92, "BEEF-vdW": 0.96, "r²SCAN+rVV10": 1.08}, {"member": "B", "note": "The top before the deep state may be too high, as another route couldn't be settled in DFT. Its proposed saddle didn't converge.", "rev-vdW-DF2": 1.45, "RPBE": 1.28, "BEEF-vdW": 1.35, "r²SCAN+rVV10": 1.66}, {"member": "C", "note": "The top before the deep state isn't on PET-MAD's lowest route, which gave none in DFT, so it may be too high. The search hadn't ended after 32 DFT calculations.", "rev-vdW-DF2": 1.14, "RPBE": 1.06, "BEEF-vdW": 1.12, "r²SCAN+rVV10": 1.32}, {"member": "N", "rev-vdW-DF2": 1.53, "RPBE": 1.52, "BEEF-vdW": 1.54, "r²SCAN+rVV10": 1.65}, {"member": "O", "rev-vdW-DF2": 2.57, "RPBE": 2.62, "BEEF-vdW": 2.56, "r²SCAN+rVV10": 2.77}], "agreement": {"margin": 0.05, "all methods": {"on_each_member's_sign": {"agree": 5, "disagree": 0}, "on_each_pair's_order": {"agree": 9, "disagree": 0, "too_close_to_tell": 1}}, "RPBE against rev-vdW-DF2": {"on_each_member's_sign": {"agree": 5, "disagree": 0}, "on_each_pair's_order": {"agree": 10, "disagree": 0}, "mean_difference": -0.054, "mean_absolute_difference_as_percent_of_the_mean_size": 4.8, "mean_absolute_difference_in_changes_between_members_as_percent_of_their_mean_size": 14.3}, "BEEF-vdW against rev-vdW-DF2": {"on_each_member's_sign": {"agree": 5, "disagree": 0}, "on_each_pair's_order": {"agree": 10, "disagree": 0}, "mean_difference": -0.028, "mean_absolute_difference_as_percent_of_the_mean_size": 2.1, "mean_absolute_difference_in_changes_between_members_as_percent_of_their_mean_size": 6.4}, "r²SCAN+rVV10 against rev-vdW-DF2": {"on_each_member's_sign": {"agree": 5, "disagree": 0}, "on_each_pair's_order": {"agree": 9, "disagree": 0, "too_close_to_tell": 1}, "mean_difference": 0.162, "mean_absolute_difference_as_percent_of_the_mean_size": 10.6, "mean_absolute_difference_in_changes_between_members_as_percent_of_their_mean_size": 8.4}}}, {"quantity": "the barrier from the shallow state to the deep state, in eV", "methods_and_checks": ["Plane-wave PAW DFT in VASP 6.6.1, with its usual datasets at 450 eV. rev-vdW-DF2 made the structures, from the proposals of the learned potential PET-MAD. RPBE, BEEF-vdW and r²SCAN+rVV10 are single points on those, with all lengths scaled to each one's own lattice. The face is an ideal one, in a small cell with no other defect, and energies are electronic unless they say otherwise. The shallow zone is the first 2 to 3 Å under the face, and the deep one the next as many. The values are for one atom going under, while any others stay on the face. Our check against measurements, mostly quoted ones, had only lone atoms in pure metals, with no halogen and only two on a lattice site. It added the interstitials' zero-point energies. For the deepest H's energy against the enthalpy of solution in the bulk, in 14 cases (H), rev-vdW-DF2 was off by a mean 0.11 eV (24% of their mean size), and by 21% in the changes between them, which met our mark. The first figure is 42% in RPBE, 52% in BEEF-vdW and 23% in r²SCAN+rVV10. For the face's state against the deepest, beside the enthalpy of segregation, in 15 cases (C, S, Si and H), rev-vdW-DF2 was off by a mean 0.29 eV (23% of their mean size), and by 56% in the changes between them, which missed our mark. The first figure is 25% in RPBE, 25% in BEEF-vdW and 30% in r²SCAN+rVV10. Those on a lattice site were off by 0.70 eV (50%) and 0.75 eV (79%), against measurements that we had marked beforehand as weak. For the barriers against measured ones, most of which are of diffusion in the bulk and were set beside the inner hop's, in 15 cases (C, H, N and O), rev-vdW-DF2 was off by a mean 0.24 eV (18% of their mean size), and by 34% in the changes between them, which missed our mark. The first figure is 17% in RPBE, 19% in BEEF-vdW and 19% in r²SCAN+rVV10."], "members": [{"member": "H", "rev-vdW-DF2": 0.5, "RPBE": 0.49, "BEEF-vdW": 0.49, "r²SCAN+rVV10": 0.53}, {"member": "B", "note": "The top before the deep state may be too high, as another route couldn't be settled in DFT. Its proposed saddle didn't converge.", "rev-vdW-DF2": 1.88, "RPBE": 1.73, "BEEF-vdW": 1.78, "r²SCAN+rVV10": 2.01}, {"member": "C", "note": "The top before the deep state isn't on PET-MAD's lowest route, which gave none in DFT, so it may be too high. The search hadn't ended after 32 DFT calculations.", "rev-vdW-DF2": 1.81, "RPBE": 1.7, "BEEF-vdW": 1.74, "r²SCAN+rVV10": 1.91}, {"member": "N", "rev-vdW-DF2": 1.47, "RPBE": 1.35, "BEEF-vdW": 1.4, "r²SCAN+rVV10": 1.6}, {"member": "O", "rev-vdW-DF2": 1.76, "RPBE": 1.59, "BEEF-vdW": 1.67, "r²SCAN+rVV10": 1.68}], "agreement": {"margin": 0.05, "all methods": {"on_each_member's_sign": {"agree": 5, "disagree": 0}, "on_each_pair's_order": {"agree": 8, "disagree": 0, "too_close_to_tell": 2}}, "RPBE against rev-vdW-DF2": {"on_each_member's_sign": {"agree": 5, "disagree": 0}, "on_each_pair's_order": {"agree": 8, "disagree": 0, "too_close_to_tell": 2}, "mean_difference": -0.112, "mean_absolute_difference_as_percent_of_the_mean_size": 7.5, "mean_absolute_difference_in_changes_between_members_as_percent_of_their_mean_size": 11.6}, "BEEF-vdW against rev-vdW-DF2": {"on_each_member's_sign": {"agree": 5, "disagree": 0}, "on_each_pair's_order": {"agree": 8, "disagree": 0, "too_close_to_tell": 2}, "mean_difference": -0.068, "mean_absolute_difference_as_percent_of_the_mean_size": 4.6, "mean_absolute_difference_in_changes_between_members_as_percent_of_their_mean_size": 6.5}, "r²SCAN+rVV10 against rev-vdW-DF2": {"on_each_member's_sign": {"agree": 5, "disagree": 0}, "on_each_pair's_order": {"agree": 9, "disagree": 0, "too_close_to_tell": 1}, "mean_difference": 0.062, "mean_absolute_difference_as_percent_of_the_mean_size": 6.3, "mean_absolute_difference_in_changes_between_members_as_percent_of_their_mean_size": 16.8}}}]}